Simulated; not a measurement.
{"subject": "Segregation of C in place of Si to the coincidence interface of tetragonal WSi2(110) with Ta-terminated WC-type TaN(0001)", "series": ["Guests in place of Si at the coincidence interface of tetragonal WSi2(110) with Ta-terminated WC-type TaN(0001), in which the guest changes", "C in place of Si at the interfaces of WSi2 (C11b), in which the other material or the faces that meet changes"], "method": "Plane-wave PAW r²SCAN, at a cutoff of 510 eV, with no spin–orbit coupling, zero-point energy or entropy. The periodic cell has 135 sites and one guest for every 0.71 nm² of the interface, 9.0 Å from its images. Its size is fixed, and its second interface, whose atoms are held, is 13.7 Å away across the WSi2. The learned potential PET-MAD proposed forms at the interface from 80 starts. r²SCAN relaxed 7 of those forms, mostly the likeliest to be lowest. The perfect crystal, in a cell of 81 sites, was searched likewise. Throughout, the perfect crystal included, the guest replaces one Si atom. It may prefer another sort of site, which isn't compared here. A guest beside a vacancy wasn't tried, and a large one may lie lower there. Nor was it tried on the sites of the TaN or inside that, where it may lie lower. Relaxations ran to 0.015 eV/Å, looser than the program's default, on 6 k-points with a Gaussian smearing of 0.25 eV. Each energy is a single point on 34 k-points, at a smearing of 0.15 eV, with a search for lower electronic states, extrapolated to no smearing. In those the program solves a few k-points and interpolates to the rest, which isn't its default, and the search's trials take a coarser mesh. The other cells' meshes are about as dense. The other methods are such single points on r²SCAN's lowest structures, scaled to their own volume of WSi2: PBEsol (480 eV, lengths × 0.9988) and RPBE (480 eV, lengths × 1.011). Neighbours are an element's atoms up to 1.25 times as far as its nearest. A segregation energy is a form's energy less that of the guest's lowest form in the perfect crystal, so a negative one means that the interface binds it. The perfect crystal's lowest form was also relaxed in r²SCAN in a cell of 432 sites. That changes its lowest energy by -0.02 eV in r²SCAN, -0.01 eV in PBEsol and -0.01 eV in RPBE, and the segregation energies count from there. Whether the guest would dissolve or precipitate isn't tested.", "known_errors": "In our tests on 6 cases at interfaces, twice the area moved the lowest segregation energy by 0.04 eV on average (8% of the mean size, and at most 0.11 eV), and the change in the work of separation by 0.07 eV on average (8% of the mean size, and at most 0.18 eV). Harder searches on other potentials found a form over 0.05 eV lower, in the bulk or at the interface, in none of 20 random cases, and on the faces in 4 of 20. None of those tests had a compound wire or SiO2. In MoSi2 and WSi2 a defect's energy can converge slowly with the cell's size. So a weak binding's sign may differ at a lower coverage. ", "lab_check": "Too few measurements could be compared to pass or fail our segregation energies at interfaces. Against the only one, a loosely measured enthalpy at Al's interface with Al₂O₃, r²SCAN bound the guest too weakly, by 57% of the measured size.", "clean_interface": {"method": "r²SCAN", "surface_cells_of_wire_and_partner": [4, 9], "angle_between_their_shortest_lattice_vectors_deg": 0.2, "wire_strain_percent": 0, "partner_principal_strains_percent": [3.1, 2.3], "wire_thickness_A": 13.7, "partner_thickness_A": 11.0, "wire_atoms_in_a_full_layer": 12, "wire_atoms_added_at_the_interface": 0, "wires_outer_layers": [{"atoms": 12, "spacing_from_the_partners_first_layer_A": 2.37}], "pairs_across_the_interface": {"Si-N": {"shortest_A": 3.71}, "Si-Ta": {"shortest_A": 2.53, "within_3.37_A": {"pairs_per_nm2": 26.8, "mean_A": 2.85}}, "W-N": {"shortest_A": 3.86}, "W-Ta": {"shortest_A": 2.58, "within_3.98_A": {"pairs_per_nm2": 24.0, "mean_A": 3.27}}}, "work_of_separation_J_m2": 4.76, "work_of_parting_one_layer_within_the_wire_J_m2": 4.04, "found_by": "learned potentials' searches over translations and the number of the wire's formula units, with the lowest forms relaxed in r²SCAN. The orientation and termination were chosen, and the interface was kept sharp."}, "in_the_perfect_crystal": [{"form": "in place of Si", "r²SCAN": {"site_without_the_guest": {"neighbours": "9 Si at a mean 2.88 Å and 5 W at a mean 2.61 Å", "Voronoi_volume_A3": 13.4}, "guest_off_that_site_A": 0.56, "guest_to_neighbours_A": {"Si": [2.09], "W": [2.33, 2.33, 2.33, 2.33]}, "guest_Voronoi_volume_A3": 12.6, "largest_move_of_the_host_A": 0.07, "guest_Bader_charge_e": -1.31}}], "at_the_interface": [{"form": "in place of Si, 0.2 Å from the plane", "such_places_per_nm2": 1.41, "r²SCAN": {"site_without_the_guest": {"neighbours": "4 Si at a mean 2.63 Å, 4 W at a mean 2.64 Å and 2 Ta at a mean 2.75 Å", "Voronoi_volume_A3": 14.3}, "guest_off_that_site_A": 1.39, "guest_to_neighbours_A": {"Si": [1.89], "Ta": [2.18, 2.18, 2.34], "W": [2.32, 2.52]}, "guest_Voronoi_volume_A3": 12.5, "largest_move_of_the_host_A": 0.23, "guest_Bader_charge_e": -1.92, "segregation_energy_eV": -2.65}}, {"form": "off its site, 0.2 Å from the plane, with one Si site left empty 1.5 Å away", "such_places_per_nm2": 1.41, "r²SCAN": {"site_without_the_guest": {"neighbours": "4 Si at a mean 2.63 Å, 4 W at a mean 2.70 Å and 3 Ta at a mean 2.85 Å", "Voronoi_volume_A3": 14.4}, "guest_off_that_site_A": 1.52, "guest_to_neighbours_A": {"Si": [1.88], "Ta": [2.21, 2.23, 2.33], "W": [2.42, 2.45]}, "guest_Voronoi_volume_A3": 12.9, "largest_move_of_the_host_A": 0.17, "guest_Bader_charge_e": -2.02, "segregation_energy_eV": -2.21}}, {"form": "in place of Si, 0.3 Å from the plane", "such_places_per_nm2": 1.41, "r²SCAN": {"site_without_the_guest": {"neighbours": "4 Si at a mean 2.67 Å, 4 W at a mean 2.60 Å and 3 Ta at a mean 2.86 Å", "Voronoi_volume_A3": 14.0}, "guest_off_that_site_A": 1.13, "guest_to_neighbours_A": {"Si": [1.91], "Ta": [2.17, 2.22, 2.33], "W": [2.34, 2.47]}, "guest_Voronoi_volume_A3": 12.6, "largest_move_of_the_host_A": 0.61, "guest_Bader_charge_e": -1.89, "segregation_energy_eV": -2.11}}, {"form": "off its site, on the plane, with one Si site left empty 2.0 Å away", "such_places_per_nm2": 1.41, "r²SCAN": {"site_without_the_guest": {"neighbours": "4 W at a mean 2.58 Å, 6 Si at a mean 2.72 Å and 1 Ta at a mean 2.53 Å", "Voronoi_volume_A3": 13.3}, "guest_off_that_site_A": 1.97, "guest_to_neighbours_A": {"Si": [1.89], "Ta": [2.01, 2.12, 2.27], "W": [2.05]}, "guest_Voronoi_volume_A3": 10.5, "largest_move_of_the_host_A": 0.93, "guest_Bader_charge_e": -2.1, "segregation_energy_eV": -2.04}}, {"form": "in place of Si, 0.2 Å from the plane (the roomiest site)", "such_places_per_nm2": 1.41, "r²SCAN": {"site_without_the_guest": {"neighbours": "4 Si at a mean 2.64 Å, 4 W at a mean 2.67 Å and 2 Ta at a mean 2.77 Å", "Voronoi_volume_A3": 14.6}, "guest_off_that_site_A": 1.46, "guest_to_neighbours_A": {"Si": [1.95], "Ta": [2.15, 2.17, 2.3], "W": [2.32, 2.51]}, "guest_Voronoi_volume_A3": 12.5, "largest_move_of_the_host_A": 0.16, "guest_Bader_charge_e": -1.85, "segregation_energy_eV": -2.02}}, {"form": "off its site, on the plane, with one Si site left empty 1.8 Å away", "such_places_per_nm2": 1.41, "r²SCAN": {"site_without_the_guest": {"neighbours": "4 W at a mean 2.58 Å, 6 Si at a mean 2.74 Å and 1 Ta at a mean 2.53 Å", "Voronoi_volume_A3": 13.4}, "guest_off_that_site_A": 1.84, "guest_to_neighbours_A": {"W": [1.99], "Ta": [2.02, 2.23, 2.33], "Si": [2.02]}, "guest_Voronoi_volume_A3": 12.1, "largest_move_of_the_host_A": 0.23, "guest_Bader_charge_e": -1.82, "segregation_energy_eV": -1.82}}, {"form": "in place of Si, 3.5 Å from the plane (the tightest site)", "such_places_per_nm2": 1.41, "r²SCAN": {"site_without_the_guest": {"neighbours": "5 Si at a mean 2.58 Å and 5 W at a mean 2.60 Å", "Voronoi_volume_A3": 13.1}, "guest_off_that_site_A": 0.74, "guest_to_neighbours_A": {"Si": [1.96], "W": [2.24, 2.26, 2.27, 2.28]}, "guest_Voronoi_volume_A3": 12.0, "largest_move_of_the_host_A": 0.15, "guest_Bader_charge_e": -1.55, "segregation_energy_eV": -0.39}}], "lowest_form": {"segregation_energy_eV": {"r²SCAN": -2.65, "PBEsol": -2.31, "RPBE": -2.39}, "agreement": "The methods agree on the sign. In r²SCAN, PBEsol and RPBE the interface binds the guest. They span 0.34 eV, or 13% of the largest."}, "cohesion": {"method": "The cell is parted between its two materials by 13 Å of vacuum, with a dipole correction, and relaxed. The change in the work of separation is the guest's energy on the faces less that in its lowest form at the interface (Rice and Wang's measure), so a positive one strengthens it and a negative one embrittles it. This is ideal brittle parting, with no plasticity, and it matters only as far as the guest gathers there. r²SCAN relaxed 4 of the potential's forms on the faces. The two materials stay joined at the cell's second interface.", "lab_check": "This sort missed its lab check, of the sign of a guest's effect on adhesion. With the guest in the lowest form that counted on either face, r²SCAN (in some cases r²SCAN+rVV10) had the right sign in 12 of 13 cases where it lowers a measured adhesion, and in 6 of 11 where it raises one (3 of 11 before we found values on oxides' faces unsound, and stopped counting them). With the guest kept on the wire's face those were 9 of 13 and 9 of 11. Most of the measurements are loose, and a bare face can be far more reactive than a real one.", "doubts": ["Some of these results are doubtful; see the notes after them."], "with_the_guest_on_the_face_of_the_wire": {"form": "in place of Si, in the outermost plane of the face of WSi2", "r²SCAN": {"site_without_the_guest": {"neighbours": "4 Si at a mean 2.62 Å and 4 W at a mean 2.62 Å"}, "guest_off_that_site_A": 0.99, "guest_to_neighbours_A": {"Si": [1.85], "W": [2.11, 2.11, 2.36]}, "largest_move_of_the_host_A": 0.33, "guest_Bader_charge_e": -1.79, "change_in_work_function_eV": 0.08}}, "with_the_guest_on_the_face_of_the_other_material": {"form": "1.1 Å beyond the outermost plane of the face of TaN, with one Si site left empty on the other face", "r²SCAN": {"site_without_the_guest": {"neighbours": "4 Si at a mean 2.62 Å and 4 W at a mean 2.62 Å"}, "guest_to_neighbours_A": {"Ta": [2.05, 2.05, 2.06]}, "largest_move_of_the_host_A": 0.09, "guest_Bader_charge_e": -1.62, "change_in_work_function_eV": -0.1, "segregation_energy_eV": -3.44}, "change_in_work_of_separation_eV_per_guest": {"r²SCAN": -0.8, "PBEsol": -0.27, "RPBE": -0.78}}, "notes_on_the_results": {"doubts": ["In r²SCAN, on the faces, the cell without the guest is magnetic, which may be an artefact.", "The clean WSi2 parts more easily within itself, so this isn't where the joint would break, and its own atoms may also gain by staying on the other face."]}}, "structure": {"about": "The lowest form at the interface, relaxed in r²SCAN, in Å, from the guest outwards. The interface is normal to z.", "cell": [[9.029, 0.0, 0.0], [4.46, 7.851, 0.0], [-0.123, 0.212, 24.719]], "atoms": "C 0.00 0.00 0.00; Si 1.29 -0.67 -1.20; Ta -0.18 1.69 1.37; Ta 1.43 -0.93 1.36; W -0.93 -1.89 -0.97; Ta -1.59 -0.90 1.46; W 1.28 1.95 -0.95; N -0.13 -0.05 2.90; Si -3.02 -0.35 -0.73; Si -0.91 3.21 -0.89; Si 0.13 1.37 -3.18; Si 0.14 -1.24 -3.25; Si 1.33 -3.11 -0.84; Ta 2.91 1.77 1.40; Si 3.61 0.61 -0.86; Ta -3.16 1.55 1.54; Ta -0.04 -3.58 1.42; W -2.10 0.06 -3.27; N 1.33 2.55 2.82; W 2.45 0.06 -3.22; N 2.86 -0.05 2.88; N 1.38 -2.68 2.87; N -1.68 2.56 2.89; N -1.62 -2.67 2.84; N -3.15 -0.11 2.96; Ta 1.36 -0.93 4.28; Ta -0.17 1.69 4.28; Si -2.05 -2.54 -3.26; Si -2.10 2.66 -3.14; Si -3.18 -3.16 -1.18; Ta -1.65 -0.94 4.30; Si 2.46 -2.57 -3.20; Si 2.41 2.66 -3.19; Ta -3.13 -3.52 1.32; Si 3.45 3.36 -0.88; Ta -4.66 -0.93 1.47; W 0.19 -3.85 -3.23; Ta 2.84 1.69 4.28; Si -4.31 -1.23 -3.18; Ta -0.13 -3.55 4.27; Si -0.95 0.71 -5.47; Ta -3.18 1.67 4.32; Si 1.34 -0.59 -5.49; N -0.16 -0.05 5.73; W -5.40 -1.95 -0.96; N 4.36 2.56 2.90; Si 4.69 1.38 -3.17; W -0.92 -1.91 -5.51; W 1.30 2.01 -5.49; N -4.65 -2.68 2.84; W 5.69 2.21 -0.96; Si -3.18 -0.59 -5.46; Ta -3.14 -3.55 4.25; N 1.32 2.55 5.71; N 2.84 -0.06 5.73; Ta -4.66 -0.94 4.31; N 1.36 -2.67 5.72; Si -0.96 3.33 -5.49; Si 1.33 -3.23 -5.48; N -1.68 2.56 5.74; N -1.66 -2.68 5.70; N -3.18 -0.07 5.75; Si 3.57 0.71 -5.49; W -4.32 -3.87 -3.24; W -3.21 2.02 -5.49; Si -3.18 -3.22 -5.50; Ta -6.22 -3.58 1.40; Si 3.57 3.33 -5.47; Ta 1.34 -0.94 7.16; Ta -0.18 1.68 7.17; Ta -1.68 -0.93 7.15; N 4.33 2.55 5.72; N -4.66 -2.68 5.72; Ta 2.83 1.68 7.15; Si 0.21 1.37 -7.75; Si 0.21 -1.27 -7.78; W -5.44 -1.91 -5.49; Ta -0.16 -3.55 7.13; W -2.05 0.05 -7.75; Ta -3.20 1.68 7.18; W 2.46 0.05 -7.77; Ta -6.15 -3.55 4.28; Si -2.02 -2.56 -7.77; Si -2.08 2.67 -7.76; Si 2.49 -2.56 -7.74; Si 2.45 2.67 -7.75; Ta -3.17 -3.55 7.12; N -0.16 -0.06 8.58; Ta -4.68 -0.93 7.19; W 0.23 -3.87 -7.77; Si -4.31 -1.26 -7.75; N 1.31 2.54 8.56; N 2.82 -0.06 8.61; N -1.72 -2.65 8.50; N 1.33 -2.70 8.56; N -1.69 2.56 8.59; N -3.19 -0.06 8.61; Si 4.72 1.37 -7.76; W -4.28 -3.87 -7.77; N 4.32 2.57 8.57; Si -0.93 0.69 -9.99; Ta -6.17 -3.55 7.17; Si 1.35 -0.61 -10.05; Ta -1.65 -0.91 9.98; N -4.69 -2.69 8.60; Ta 1.34 -0.99 10.03; Ta -0.14 1.69 10.11; W -0.88 -1.92 -10.05; W 1.35 2.02 -10.03; Si -3.14 -0.60 -9.98; Ta -0.28 -3.48 9.92; Ta 2.87 1.65 10.02; Si -0.93 3.32 -10.05; Si 1.38 -3.23 -10.05; Ta -3.17 1.76 10.04; Si 3.59 0.71 -10.04; W -3.17 2.00 -10.03; Si -3.13 -3.22 -10.06; Ta -3.18 -3.58 9.96; Ta -4.68 -0.97 10.12; Si 3.60 3.32 -10.08; W -5.42 -1.92 -10.02; Si 0.20 1.32 -12.09; Si 0.03 -1.03 12.31; Ta -6.22 -3.63 10.06; W -2.06 0.03 -12.27; W 2.45 0.06 -12.29; Si -2.07 -2.39 12.18; Si 2.43 -2.28 12.33; Si -2.10 2.79 12.33; Si 2.32 2.93 12.28; Si -4.22 -1.28 -12.10; W 0.39 -3.94 -12.28; Si 4.59 1.51 12.35; W -4.26 -3.85 -12.30"}, "run_times": ["relaxations with the learned potential PET-MAD, which propose the guest's sites, 3 runs (81 to 135 atoms): 88 to 197 s each on 16 vCPUs (Intel Xeon).", "r²SCAN relaxation, 18 runs (81 to 135 atoms): 43 to 3,147 s each on 8 vCPUs (AMD EPYC, Intel Xeon).", "r²SCAN single point, with a search for lower electronic states, in the DFT code, 4 runs (81 atoms): 179 to 464 s each on 8 vCPUs (AMD EPYC, Intel Xeon).", "PBEsol stresses of the perfect crystal, for its lattice, in the DFT code (3 atoms): 22 s on 16 vCPUs (AMD EPYC).", "PBEsol single point, with a search for lower electronic states, in the DFT code, 4 runs (81 atoms): 135 to 263 s each on 8 vCPUs (AMD EPYC, Intel Xeon).", "RPBE stresses of the perfect crystal, for its lattice, in the DFT code (3 atoms): 25 s on 16 vCPUs (AMD EPYC).", "RPBE single point, with a search for lower electronic states, in the DFT code, 4 runs (81 atoms): 102 to 252 s each on 8 vCPUs (AMD EPYC, Intel Xeon).", "r²SCAN single point, with a search for lower electronic states, in the DFT code (135 atoms): 793 s on 16 vCPUs (AMD EPYC).", "r²SCAN single point, with a search for lower electronic states, in the DFT code, 11 runs (135 to 432 atoms): 41 to 138 s each on one H100.", "PBEsol single point, with a search for lower electronic states, in the DFT code, 5 runs (135 to 432 atoms): 23 to 68 s each on one H100.", "PBEsol single point, with a search for lower electronic states, in the DFT code, 2 runs (135 atoms): 25 to 65 s each on one H200.", "RPBE single point, with a search for lower electronic states, in the DFT code, 5 runs (135 to 432 atoms): 25 to 76 s each on one H100.", "RPBE single point, with a search for lower electronic states, in the DFT code, 2 runs (135 atoms): 36 to 62 s each on one H200.", "r²SCAN relaxation, in which at least one calculation stopped for want of memory, 5 runs: 705 to 2,091 s each on 8 vCPUs (AMD EPYC, Intel Xeon).", "r²SCAN relaxation (135 atoms): 15 s on one H200.", "r²SCAN relaxation, 5 runs (135 to 432 atoms): 17 to 28 s each on one H100.", "r²SCAN single point, with a search for lower electronic states, in the DFT code (135 atoms): 140 s on one H200."]}